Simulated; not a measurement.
{"formula": "Ti3Au2Ga", "space_group": "P4/mmm", "property": "Mössbauer parameters", "of": {"nucleus": "197Au"}, "method": {"name": "r²SCAN", "program": "dft", "known_error": "Those of linear gold(I) were 11 to 38% too small, and those of square-planar gold(III) up to 1.9 mm/s off, most of all where the measured one is near zero. These runs use the DFT code's usual PAW data, as the ground state did."}, "notes": ["The hyperfine field rests on the calculated magnetic order, leaves out its orbital and dipolar parts, which can be as large, and isn't given as a value. It has hardly been tested at this nucleus, and may be several times off.", "Spin–orbit coupling is left out, which can move the gradients at and beside Au. In our tests it moved some heavy elements' by next to nothing, and Bi's in Bi₂Se₃ by over half.", "The gradients are those of the magnetic state, whose order, uneven filling of the orbitals or slight distortion can give a site a gradient or an asymmetry that the structure's symmetry forbids.", "The line was fitted to shifts from −1.47 to +2.45 mm/s, so one outside that range may be further off.", "The remaining notes are on the crystal's structure and ground state.", "r²SCAN can give a metal moments that are too large, or that the real one lacks, and can choose the wrong order."], "caution": "The crystal's structure or ground state is in some doubt; see the notes after the results.", "values": {"sites": {"Au": {"isomer_shift_mm_per_s": null, "quadrupole_splitting_mm_per_s": -2.03, "Vzz_1e21_V_per_m2": -19.2, "asymmetry": 0, "Vzz_axis": "along c", "contact_hyperfine_field_T": null}}}, "structure": {"cell": {"a": 2.898, "c": 11.777}, "sites": [["Ti", "1a", 0, 0, 0], ["Ti", "2g", 0, 0, 0.3393], ["Au", "2h", 0.5, 0.5, 0.1691], ["Ga", "1d", 0.5, 0.5, 0.5]], "relaxed_in": "r²SCAN", "starting_structure": "a calculated one from the Alexandria database"}, "ground_state": {"method": "r²SCAN", "program": "dft", "energy_above_hull_meV_per_atom": 31, "magnetic_order": "ferrimagnetic", "kind_of_order_is_decided_in_this_method": false}, "notes_on_the_results": {"notes": ["The parameters are for atoms at rest. Velocities are for the γ ray of 77.3 keV. The splitting has the sign of eQVzz, for the ground level's tabulated quadrupole moment Q of +547 mb (Stone, IAEA, INDC(NDS)-0833, 2021).", "At Au the isomer shift comes out as +4.33 mm/s.", "At Au the calculation gives a contact hyperfine field of +2.8 T, counted as positive along the crystal's net spin moment.", "The isomer shift is against a source in Pt, from the density at the nucleus by a straight line that is fitted to the measured shifts of 12 sites. It misses those by nearly a fifth of their range, so the shift isn't given as a value.", "The remaining notes are on the crystal's structure and ground state.", "The magnetic order is undecided, since the lowest states are too close to rank with confidence."]}, "run_times": {"this_property": ["r²SCAN single point with electric field gradients (6 atoms, 3,920 k-points, spin-polarised): 1.9 min on 4 vCPUs (Intel Xeon).", "r²SCAN single point with electric field gradients on a coarser k-mesh as a check (6 atoms, 1,936 k-points, spin-polarised): 95 s on 4 vCPUs (Intel Xeon).", "Together these used 14 vCPU-minutes."]}}